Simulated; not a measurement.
{"formula": "Rb4PuO4", "space_group": "C2/m", "property": "band gap", "method": {"name": "HSE06, without phonons or spin–orbit coupling", "program": "dft", "known_error": "In our tests HSE06 left no gap in two magnets that are measured to have one of about 1 eV or more."}, "notes": ["The calculation keeps the crystal's symmetry, so it could miss a gap that needs orbitals or charges to order, or atoms to pair.", "The remaining notes are on the crystal's structure and ground state.", "A partly filled 5f shell has several states in r²SCAN, and a calculation can end in one that is up to 0.1 eV per atom above the lowest, with another gap and another ranking of the magnetic orders.", "r²SCAN+rVV10 can give a metal moments that are too large, or that the real one lacks, and can choose the wrong order."], "caution": "The crystal's structure or ground state is in some doubt; see the notes after the results.", "values": {"band_gap_eV": 0.0}, "structure": {"cell": {"a": 12.935, "b": 3.607, "c": 11.348, "beta": 109.68}, "sites": [["Rb", "4i", 0.2208, 0, 0.8507], ["Rb", "4i", 0.4279, 0, 0.6848], ["Pu", "2a", 0, 0, 0], ["O", "4i", 0.1195, 0, 0.1625], ["O", "4i", 0.422, 0, 0.0656]], "relaxed_in": "r²SCAN+rVV10", "starting_structure": "a calculated one from the Alexandria database"}, "ground_state": {"method": "r²SCAN+rVV10", "program": "dft", "energy_above_hull_meV_per_atom": 2, "band_gap_eV": 0.0, "band_gap_with_spin_orbit_eV": 0.0, "magnetic_order": "antiferromagnetic"}, "notes_on_the_results": {"notes": ["The remaining notes are on the crystal's structure and ground state.", "The ground state's moments on plutonium are the spins alone, without the orbital moments that spin–orbit coupling brings. The real moments on plutonium, and their order, may be quite different, or they may vanish.", "r²SCAN puts the filled 5f levels of plutonium too high and the empty ones too low, which can close a gap. Such salts are usually insulators, so the real crystal may well have a gap."]}, "run_times": {"this_property": ["HSE06 single point with band energies, 3 runs (18 atoms, 48 k-points, bands at 9 k-points, spin-polarised): 95 min to 4.5 h each on 32 vCPUs (Intel Xeon), summing to 8.5 h.", "PBEsol+U single point, 3 runs (18 atoms, 12 k-points, spin-polarised): 58 to 66 s each on 4 vCPUs (Intel Xeon), summing to 3.1 min.", "PBEsol+U search for the lowest filling of the orbitals (18 atoms, 12 k-points, spin-polarised, light settings): 12 min on 4 vCPUs (Intel Xeon).", "HSE06 single point with band energies, with its SCF unconverged, 2 runs (18 atoms, 48 k-points, bands at 9 k-points, spin-polarised): 8.3 to 11 min each on 32 vCPUs (Intel Xeon).", "Together these used 284 vCPU-hours."]}}